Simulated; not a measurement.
{"molecule": "H2Se", "what": "The cross section and rate for the ionisation of hydrogen selenide by electrons, with its polarisability, in the gas", "formula": "H2Se", "about": "Each species is calculated as one molecule in vacuum, in its lowest form found. Molecules are chosen to fill series, and some have never been made.", "series": ["The ions of MH2, in the gas", "The ions of SeHX, in the gas", "The ions of SeX2, in the gas", "The ions of SeH₂₋ₙMeₙ, in the gas", "The ions of SeH₂₋ₙEtₙ, in the gas", "The ions of SeH₂₋ₙ(iPr)ₙ, in the gas", "The ions of SeH₂₋ₙ(tBu)ₙ, in the gas", "The ions of SeH₂₋ₙ(CF3)ₙ, in the gas", "The ions of SeH₂₋ₙ(vinyl)ₙ, in the gas", "The ions of SeH₂₋ₙPhₙ, in the gas", "The ions of SeH₂₋ₙ(SiH3)ₙ, in the gas", "The ions of SeH₂₋ₙ(SiMe3)ₙ, in the gas", "The ions of SeH₂₋ₙFₙ, in the gas", "The ions of SeH₂₋ₙClₙ, in the gas", "The ions of SeH₂₋ₙBrₙ, in the gas", "The ions of SeH₂₋ₙIₙ, in the gas", "The ions of SeH₂₋ₙ(NCO)ₙ, in the gas", "The ions of SeH₂₋ₙ(NH2)ₙ, in the gas", "The ions of SeH₂₋ₙ(NHMe)ₙ, in the gas", "The ions of SeH₂₋ₙ(NMe2)ₙ, in the gas", "The ions of SeH₂₋ₙ(NEtMe)ₙ, in the gas", "The ions of SeH₂₋ₙ(OMe)ₙ, in the gas", "The ions of SeH₂₋ₙ(OEt)ₙ, in the gas", "The ions of SeH₂₋ₙ(OiPr)ₙ, in the gas", "The ions of SeH₂₋ₙ(SH)ₙ, in the gas", "The ions of SeH₂₋ₙ(SMe)ₙ, in the gas"], "method": {"structure": "The lowest form found of the neutral, a singlet, from starts that the learned potential OrbMol-v2 proposed. It was relaxed in ωB97X-D3(BJ), in PySCF.", "cross_section": "The binary-encounter-Bethe (BEB) model of Kim and Rudd (Phys. Rev. A 50, 3954), a formula with no fitted constant, on the binding and kinetic energies of Hartree–Fock orbitals from PySCF 2.15.1. Those are in def2-TZVP. The level with the largest share (95%) of the orbital that ωB97X-D3(BJ)'s ion lacks is moved to ωB97M-V's vertical ionisation energy, as is any that lies above that, and the others keep Hartree–Fock's energies, which are often too deep. The rates depend strongly on those levels, so they're rougher than the peak. It's the total over all the ions that a collision gives, but leaves out excitation followed by autoionisation. Orbitals of like energies are listed together. Atoms beyond Ne have that basis uncontracted, and SBKJC core potentials, after Huo and Kim (Chem. Phys. Lett. 319, 576). Ionisation from those cores is left out.", "on_G₀W₀'s_levels": "The same sum, on ωB97X-D3(BJ)'s orbitals in that basis, with their binding energies from PySCF's G₀W₀ (density-fitted, by analytic continuation), and with no level moved. Each estimates a band of the photoelectron spectrum, without spin–orbit coupling, though beyond about 20 eV a real band often breaks up into satellites. Levels that DFT puts deeper than 40 eV only keep DFT's energies, and are marked so. A level's make-up is Löwdin's, in the free atoms' orbitals.", "dipole_and_polarisability": "ωB97M-V without its VV10 term, in PySCF, with all electrons in x2c-TZVPPall and diffuse functions. The polarisability is the electronic part alone, from the dipole in small static fields."}, "checks_against_measurements": ["On 13 measured peak cross sections of main-group molecules (etchants, CO2 and halides of Si, Ga, Ge and Sn), BEB on Hartree–Fock's levels is off by a mean of 1.54 Å² (20.6%), and it misses the limits that were set beforehand (20% in values, 50% in their differences, and 85% of those with the right sign). Its mean signed error is -9.8%, and its largest is 3.71 Å². Its differences between related molecules are 38% off, and 10 of the 11 that are clearly not zero have the right sign. On those 13, BEB on G₀W₀'s levels is off by 22.7%, and misses the limits too. On 7 more (alcohols, oxides of nitrogen and C2H2), which are too few to judge, the two are off by 12.5% and 20.6%, or 16.1% and 19.5% with a rough value for SiMe4.", "The rates, and the cross sections away from the peak, aren't checked.", "On 240 measured photoelectron bands up to 20 eV, of 50 small closed-shell molecules with no metal (matched in order), G₀W₀ is off by a mean of 0.24 eV (1.6%) and at most 1.0 eV, which passes the limit of 3% that was set beforehand. On 58 measured first bands of closed shells, many with heavy atoms, G₀W₀ is off by a mean of 0.15 eV (1.3%) and at most 0.5 eV, which passes the limit of 3% that was set beforehand. Radicals' aren't checked.", "On 16 measured polarisabilities (of hydrides, halides, three metallocenes and OsO4), ωB97M-V is off by a mean of 0.31 Å³ (3.6%), which passes the limit of 6% that was set beforehand, as do its trends. It had no case like this one, so this counts as unchecked."], "vertical_ionisation_energy_eV": {"ωB97M-V": 9.75, "PBE0-D3(BJ)": 9.75, "r²SCAN-D4": 9.76, "B2GP-PLYP-D3(BJ)": 9.72, "CCSD(T)": 9.8}, "Hartree–Fock_orbitals_[binding_eV,kinetic_eV,electrons]": [[9.7, 14.6, 2, "moved to the ionisation energy"], [13.0, 15.6, 2], [15.1, 16.3, 2], [25.7, 11.3, 2]], "BEB_cross_section_Å²": {"10 eV": 0.0507, "12 eV": 0.476, "15 eV": 1.23, "20 eV": 2.6, "30 eV": 4.15, "50 eV": 5.09, "70 eV": 5.07, "100 eV": 4.68, "200 eV": 3.43, "500 eV": 1.89, "1000 eV": 1.11}, "its_peak": {"eV": 58, "Å²": 5.14}, "BEB_rate_coefficient_for_Maxwellian_electrons_m³_per_s": {"kT = 2 eV": {"value": 2.3e-16, "with_the_methods'_highest_and_lowest_ionisation_energies": [2.2e-16, 2.3e-16]}, "kT = 3 eV": {"value": 1.6e-15, "with_the_methods'_highest_and_lowest_ionisation_energies": [1.6e-15, 1.7e-15]}, "kT = 5 eV": {"value": 9.5e-15, "with_the_methods'_highest_and_lowest_ionisation_energies": [9.4e-15, 9.6e-15]}, "kT = 10 eV": {"value": 4.3e-14, "with_the_methods'_highest_and_lowest_ionisation_energies": [4.3e-14, 4.4e-14]}}, "on_G₀W₀'s_levels": {"G₀W₀_levels_[binding_eV,kinetic_eV,electrons,make-up]": [[9.7, 14.8, 2, "100% Se 4p"], [12.9, 15.9, 2, "66% Se 4p"], [14.7, 16.4, 2, "49% Se 4p, 48% H 1s"], [23.0, 11.5, 2, "72% Se 4s, 26% H 1s"]], "BEB_cross_section_Å²": {"10 eV": 0.0699, "12 eV": 0.503, "15 eV": 1.3, "20 eV": 2.7, "30 eV": 4.34, "50 eV": 5.3, "70 eV": 5.27, "100 eV": 4.85, "200 eV": 3.54, "500 eV": 1.95, "1000 eV": 1.15}, "its_peak": {"eV": 58, "Å²": 5.34}, "BEB_rate_coefficient_for_Maxwellian_electrons_m³_per_s": {"kT = 2 eV": 2.4e-16, "kT = 3 eV": 1.7e-15, "kT = 5 eV": 1e-14, "kT = 10 eV": 4.5e-14}, "agreement": "Its first level, at 9.66 eV, is 1% below ωB97M-V's vertical ionisation energy. Its peak is 4% above that on Hartree–Fock's levels, and its rate at kT = 3 eV is 5% above theirs."}, "in_ωB97M-V": {"dipole_moment_D": 0.62, "mean_polarisability_Å³": 4.64}, "atoms_in_ωB97X-D3(BJ)_Å": "Se 0.000 0.000 0.000; H -1.171 -0.363 -0.798; H -0.623 1.250 0.435", "run_times": ["ωB97X-D3(BJ) relaxations of a neutral species, with its vibrations, and its single points in four functionals and with spin–orbit coupling, and its ions at that structure, its Hartree–Fock orbitals and its dipole in small fields, in PySCF (3 atoms): 47 s on 4 vCPUs (AMD EPYC).", "ωB97X-D3(BJ) single points of a neutral and its cation, with the neutral's Hartree–Fock orbitals and G0W0 levels, in PySCF (3 atoms): 16 s on 4 vCPUs (AMD EPYC)."]}